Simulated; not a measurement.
{"material": "Mo(110) on ScN(001) (rock salt structure)", "family": "metal films on covalent crystals", "design": {"metal": "Mo(110)", "substrate": "ScN(001)"}, "interface": "Mo(110) on ScN(001) (rock salt structure)", "metal_structure": "bcc", "model": "A clean film on a clean face, at 0 K. It is strained to a common cell with at least six of its atoms to a layer, and never to a smaller one or a multiple of that, even where the two lattices match, so it usually meets the face at many different sites. The work of adhesion is the work to part them, or twice the metal's surface energy if that is less. The contact angle follows from it by the Young–Dupré equation.", "method": "r²SCAN+rVV10 with PAW at 450 eV, in the DFT code. The learned potential PET-MAD searched for the face's reconstruction and the film's placing, and DFT relaxed the lowest that it found, with the ceramic's lower half held and the film's outer layers rigid. There is no dipole correction. Each material's crystal and surface energy, and an insulator's band edges, were calculated once beforehand, and aren't among this design's timed runs.", "check_against_measurements": {"summary": "This method failed its check. The work of adhesion was compared with published wetting, mostly read at second hand. Nearly all is of liquid drops, whose works were divided by 0.78, the median ratio of the liquids' measured tensions to the calculated surface energies. On 27 pairs, changes were 0.65 J/m² off, where 0.45 was allowed and predicting none gives 0.61, and the values were 0.7 J/m² too high on average, perhaps because the measured faces were oxidised. Changes of metal on one crystal were 0.44 off, against 0.70, and changes of crystal 0.92, against 0.36. The angle was not scored, and the height and the barrier are unchecked. Only six of the listed crystals were compared, and no film of Sb, Bi or a compound.", "properties": {}}, "warnings": ["A barrier below about 1 eV may be no barrier at all, since r²SCAN's Fermi level stops near its own conduction edge, which lies up to 0.8 eV below HSE06's."], "caution": "Some of these results are doubtful; see the notes after them.", "work_of_adhesion_J_per_m2": 2.23, "work_to_part_J_per_m2": 2.23, "work_to_part_before_sides_relax_J_per_m2": 3.06, "work_to_part_by_PET_MAD_J_per_m2": 1.88, "given_back_as_sides_relax_J_per_m2": {"film": 0.68, "ceramic": 0.15}, "contact_angle_degrees": 110, "metal_surface_energy_J_per_m2": 3.37, "ceramic_surface_energy_mean_of_both_faces_J_per_m2": 1.58, "first_layer_above_highest_ceramic_atom_angstrom": 2.23, "first_layer_to_nearest_ceramic_atom": {"Mo–Sc": {"least_angstrom": 2.71, "mean_angstrom": 2.84, "film_atoms": 7, "film_atoms_near_the_least": 7, "near_means_within_angstrom": 0.35}, "Mo–N": {"least_angstrom": 2.16, "mean_angstrom": 2.55, "film_atoms": 7, "film_atoms_near_the_least": 4, "near_means_within_angstrom": 0.35}}, "in_the_top_angstrom_of_a_cell_of_the_bare_face": "1 N and 1 Sc", "area_angstrom2": 50.4, "film_principal_strains": [0.0201, 0.0098], "angle_as_laid_between_film_shortest_in_plane_bond_and_face_shortest_repeat_degrees": 9.5, "k_mesh": [6, 2, 1], "electron_barrier_with_HSE06_edges_eV": -0.23, "ceramic_HSE06_gap_on_its_mesh_eV": 0.91, "barrier_range_over_the_middle_atoms_eV": 0.49, "barrier_definition": "The bulk's HSE06 conduction edge, lined up on the electrostatic potential at the slab's middle atoms, less the slab's r²SCAN+rVV10 Fermi level. The range is the span of those atoms' line-ups. That span is between single sites of a thin, relaxed slab, and isn't the mean's error. In 173 test designs the innermost atoms alone moved the mean by at most about 0.25 eV.", "bulk_HSE06_and_r2SCAN_edges_seconds_on_16_CPUs": 4, "crystals": ["ScN is indexed in Fm-3m, with a = 4.489 Å, as DFT relaxed it. It started from the Crystallography Open Database's entry 1539297, which PET-MAD relaxed first."], "structure_relaxed_by_PET_MAD": {"cell_angstrom": [[3.174, 3.174, 0.0], [-6.349, 9.523, 0.0], [0.0, 0.0, 26.691]], "elements": ["Sc", "Sc", "Sc", "Sc", "Sc", "N", "N", "N", "N", "N", "Sc", "Sc", "Sc", "Sc", "Sc", "N", "N", "N", "N", "N", "Sc", "Sc", "Sc", "Sc", "Sc", "N", "N", "N", "N", "N", "Sc", "Sc", "Sc", "Sc", "Sc", "N", "N", "N", "N", "N", "Mo", "Mo", "Mo", "Mo", "Mo", "Mo", "Mo", "Mo", "Mo", "Mo", "Mo", "Mo", "Mo", "Mo", "Mo", "Mo", "Mo", "Mo", "Mo", "Mo", "Mo", "Mo", "Mo", "Mo", "Mo", "Mo", "Mo", "Mo"], "positions_angstrom": [[-1.587, 7.936, 5.506], [-4.761, 7.936, 5.506], [-4.761, 11.11, 5.506], [1.587, 4.761, 5.506], [-1.587, 4.761, 5.506], [-3.174, 6.349, 5.5], [-3.174, 9.523, 5.5], [-0.0, 0.0, 5.5], [-0.0, 3.175, 5.5], [-0.0, 6.349, 5.5], [-3.174, 6.349, 7.69], [-3.174, 9.523, 7.69], [0.0, 0.0, 7.69], [-0.0, 3.174, 7.69], [-0.0, 6.349, 7.69], [-1.587, 7.936, 7.69], [-4.762, 7.936, 7.69], [1.587, 1.587, 7.69], [1.587, 4.762, 7.69], [-1.587, 4.762, 7.69], [-1.587, 7.937, 9.98], [-4.758, 7.934, 9.954], [1.587, 1.589, 9.891], [1.589, 4.762, 9.891], [-1.59, 4.766, 9.953], [-3.174, 6.35, 10.019], [-3.171, 9.522, 9.944], [-0.002, 0.004, 9.891], [0.004, 3.173, 9.891], [-0.002, 6.354, 9.944], [-3.17, 6.35, 12.266], [-3.232, 9.584, 12.122], [-6.377, 9.555, 12.054], [0.032, 3.147, 12.054], [0.061, 6.292, 12.123], [-1.588, 7.938, 12.307], [-4.84, 8.018, 12.214], [1.567, 1.61, 12.145], [1.611, 4.741, 12.145], [-1.505, 4.683, 12.214], [1.737, 4.619, 14.306], [-1.109, 4.285, 14.396], [-0.577, 6.927, 14.726], [-3.173, 6.349, 15.004], [-2.593, 8.943, 14.723], [-5.239, 8.416, 14.394], [1.444, 1.735, 14.304], [-0.237, 0.239, 16.589], [0.239, 2.937, 16.591], [0.698, 5.651, 16.661], [-1.996, 5.172, 16.844], [-1.586, 7.936, 16.904], [-4.35, 7.528, 16.842], [-3.87, 10.221, 16.658], [1.814, 4.532, 18.968], [-0.907, 4.078, 18.968], [-0.454, 6.799, 18.968], [-3.174, 6.346, 18.968], [-2.721, 9.067, 18.968], [-5.442, 8.613, 18.968], [1.36, 1.811, 18.968], [-0.227, 0.224, 21.191], [0.227, 2.945, 21.191], [0.68, 5.666, 21.191], [-2.041, 5.212, 21.191], [-1.587, 7.933, 21.191], [-4.308, 7.479, 21.191], [-3.855, 10.2, 21.191]]}, "structure_relaxed_by_DFT": {"cell_angstrom": [[3.174, 3.174, 0.0], [-6.349, 9.523, 0.0], [0.0, 0.0, 26.691]], "elements": ["Sc", "Sc", "Sc", "Sc", "Sc", "N", "N", "N", "N", "N", "Sc", "Sc", "Sc", "Sc", "Sc", "N", "N", "N", "N", "N", "Sc", "Sc", "Sc", "Sc", "Sc", "N", "N", "N", "N", "N", "Sc", "Sc", "Sc", "Sc", "Sc", "N", "N", "N", "N", "N", "Mo", "Mo", "Mo", "Mo", "Mo", "Mo", "Mo", "Mo", "Mo", "Mo", "Mo", "Mo", "Mo", "Mo", "Mo", "Mo", "Mo", "Mo", "Mo", "Mo", "Mo", "Mo", "Mo", "Mo", "Mo", "Mo", "Mo", "Mo"], "positions_angstrom": [[-1.587, 7.936, 5.506], [-4.761, 7.936, 5.506], [-4.761, 11.11, 5.506], [1.587, 4.761, 5.506], [-1.587, 4.761, 5.506], [-3.174, 6.349, 5.5], [-3.174, 9.523, 5.5], [-0.0, 0.0, 5.5], [-0.0, 3.175, 5.5], [-0.0, 6.349, 5.5], [-3.174, 6.349, 7.69], [-3.174, 9.523, 7.69], [0.0, 0.0, 7.69], [0.0, 3.174, 7.69], [0.0, 6.349, 7.69], [-1.587, 7.936, 7.69], [-4.762, 7.936, 7.69], [1.587, 1.587, 7.69], [1.587, 4.762, 7.69], [-1.587, 4.762, 7.69], [-1.587, 7.936, 9.965], [-4.76, 7.934, 9.95], [1.586, 1.588, 9.892], [1.588, 4.761, 9.892], [-1.589, 4.763, 9.95], [-3.174, 6.349, 10.014], [-3.169, 9.518, 9.957], [-0.004, 0.004, 9.905], [0.004, 3.17, 9.905], [-0.005, 6.354, 9.958], [-3.174, 6.349, 12.251], [-3.233, 9.583, 12.131], [-6.376, 9.551, 12.061], [0.028, 3.146, 12.061], [0.059, 6.288, 12.132], [-1.588, 7.936, 12.32], [-4.848, 8.023, 12.215], [1.559, 1.616, 12.158], [1.615, 4.733, 12.158], [-1.501, 4.675, 12.215], [1.72, 4.628, 14.313], [-1.097, 4.266, 14.411], [-0.595, 6.949, 14.709], [-3.174, 6.348, 14.963], [-2.579, 8.921, 14.708], [-5.252, 8.43, 14.411], [1.454, 1.72, 14.313], [-0.238, 0.239, 16.618], [0.239, 2.934, 16.619], [0.701, 5.648, 16.685], [-1.993, 5.166, 16.82], [-1.587, 7.936, 16.873], [-4.356, 7.531, 16.82], [-3.875, 10.223, 16.684], [1.814, 4.534, 18.936], [-0.907, 4.081, 18.936], [-0.454, 6.802, 18.936], [-3.174, 6.348, 18.936], [-2.721, 9.069, 18.936], [-5.442, 8.616, 18.936], [1.36, 1.814, 18.936], [-0.227, 0.226, 21.159], [0.227, 2.947, 21.159], [0.68, 5.668, 21.159], [-2.041, 5.215, 21.159], [-1.587, 7.936, 21.159], [-4.308, 7.482, 21.159], [-3.855, 10.203, 21.159]]}, "notes_on_the_results": {"known_limit": "The size of a negative barrier is unsure. Such a value says only that this method finds no barrier, with r²SCAN+rVV10's Fermi level above even HSE06's bulk conduction edge. Electrons can then enter the ceramic and bend its bands over 1 to 3 nm, so the value depends on the depth at which it's read, which here is the middle of a thin slab. On TiO₂ and titanates, and less so on NaTaO₃ and WO₃, a negative value may come more from the line-up than from bending, as it depends on which atoms place the edge. Which atoms place the edge correctly wasn't established.", "warnings": ["With so narrow a gap in HSE06, the slab probably has next to none in r²SCAN, so the barrier means little."]}, "run_times": ["search of a film's placings with PET-MAD (68 atoms): 55 s on 16 vCPUs (AMD EPYC).", "r²SCAN+rVV10 relaxation of a slab, 5 runs (28 to 68 atoms): 36 to 306 s each on 16 vCPUs (AMD EPYC, Intel Xeon).", "r²SCAN+rVV10 levels of a slab (68 atoms): 54 s on 16 vCPUs (Intel Xeon)."]}